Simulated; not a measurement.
{"formula": "GaN", "space_group": "P6_3mc", "property": "a dopant's or impurity's charge states, levels and formation energy", "of": {"defect": "Pd on Ga's site"}, "series": ["Guests on Ga's site in GaN (P6_3mc)", "Pd on Ga's site in different crystals"], "results": {"r²SCAN": {"method": {"name": "r²SCAN supercell at one k-point, searched from several starting structures in PBEsol, corrected for its size, and set against HSE06's band edges, with the energies of the states that are stable or nearly so from a larger supercell of 140 atoms", "program": "VASP 6.6.1 for the supercells and the alignment of the band edges, and our DFT code for the host's permittivities, gap in HSE06 and competing phases, with our own scripts for the search, the relaxations and the size correction", "known_error": "As it's run here, against 33 measured levels of 4d and 5d metals on a site (21 in Si or Ge), this method was 0.18 eV off on average, or 14% of the gap (35% at worst), and mostly too high, where guessing mid-gap is 26% off. Any that it didn't find in the gap (5) count as at its edge. That passed our mark. The tests of the method as it's run here weren't blind: the calculation, and our rules for which values count, were refined after results on those cases had been seen, though nothing was fitted to them. Formation energies were checked only for 8 interstitial 3d metals in Si, and were 0.43 eV (16%) from measured ones on average, and mostly too low.", "formation_energies": "They are VASP's, all lowered by 0.01 eV, which is our DFT code's difference from it on single points at a charge of 0, each with its own elements. That is because VASP's PAW files here are lighter."}, "values": {"host_band_gap_in_HSE06_eV": 3.21, "stable_charges": [2, 1, 0, -1, -2], "transition_levels": [{"charges": "+2/+1", "above_valence_band_eV": 0.36, "below_conduction_band_eV": 2.85}, {"charges": "+1/0", "above_valence_band_eV": 0.8, "below_conduction_band_eV": 2.42}, {"charges": "0/-1", "above_valence_band_eV": 2.28, "below_conduction_band_eV": 0.94}, {"charges": "-1/-2", "above_valence_band_eV": 3.08, "below_conduction_band_eV": 0.14}], "formation_energy_with_fermi_level_at_valence_band_top_eV": {"+3": 4.96, "+2": 4.83, "+1": 5.2, "0": 6.0, "-1": 8.27, "-2": 11.35, "-3": 15.19}, "formation_energy_with_fermi_level_in_mid_gap_eV": 6.0, "growth_for_these_energies": {"favours_the_defect": "most", "chemical_potentials_from_elements_at_0_K_eV": {"Pd": -1.05, "Ga": -0.27}, "in_equilibrium_with": ["N₂ gas at 1000 K and 1 bar", "solid PdGa from the Materials Project"]}, "unpaired_electrons": {"+2": 1, "+1": 2, "0": 3, "-1": 2, "-2": 1}, "capture_of_a_carrier": {"charge_before": -1, "captures": "hole", "zero_phonon_line_eV": 2.28, "relaxation_energy_eV": 0.51, "mean_phonon_energy_meV": 54, "huang_rhys_factor": 9.5, "classical_barrier_to_nonradiative_capture_eV": 1.52, "emission_peak_if_radiative_eV": 1.76, "emission_width_at_300_K_eV": 0.44}}, "bader_charges": {"method": "Bader's partition of r²SCAN's density in our DFT code, on VASP's structures and spins, in units of e. They are usually much smaller than formal charges.", "by_the_cell's_charge": {"+2": {"guest": 0.99, "atom_that_it_replaces": 1.67, "nearest_neighbours": [{"element": "N", "count": 4, "mean_charge": -1.32, "in_the_perfect_crystal": -1.67}]}, "+1": {"guest": 0.89, "atom_that_it_replaces": 1.67, "nearest_neighbours": [{"element": "N", "count": 4, "mean_charge": -1.4, "in_the_perfect_crystal": -1.67}]}, "0": {"guest": 0.79, "atom_that_it_replaces": 1.67, "nearest_neighbours": [{"element": "N", "count": 4, "mean_charge": -1.48, "in_the_perfect_crystal": -1.67}]}, "−1": {"guest": 0.58, "atom_that_it_replaces": 1.67, "nearest_neighbours": [{"element": "N", "count": 4, "mean_charge": -1.56, "in_the_perfect_crystal": -1.67}]}, "−2": {"guest": 0.27, "atom_that_it_replaces": 1.67, "nearest_neighbours": [{"element": "N", "count": 4, "mean_charge": -1.61, "in_the_perfect_crystal": -1.67}]}}}, "second_code": {"method": "Our DFT code repeated the stable states in r²SCAN as single points on VASP's structures and spins, with its own PAW files and its own energies of the elements. It then searched each for a lower electronic state, with the spin free and the atoms held. The structures, the band edges, any change in a larger supercell and any hydrogen-like estimate are taken from the first calculation, so those aren't checked.", "levels_above_valence_band": {"(+2/+1)": {"VASP_eV": 0.36, "dft_eV": 0.37, "difference_as_percent_of_the_gap": 0.3}, "(+1/0)": {"VASP_eV": 0.8, "dft_eV": 0.79, "difference_as_percent_of_the_gap": -0.4}, "(0/−1)": {"VASP_eV": 2.28, "dft_eV": 2.25, "difference_as_percent_of_the_gap": -0.8}, "(−1/−2)": {"VASP_eV": 3.08, "dft_eV": 3.06, "difference_as_percent_of_the_gap": -0.5}}, "formation_energy_from_the_elements_in_mid_gap": {"VASP_eV": 5.23, "dft_eV": 5.22, "difference_as_percent": -0.3}, "search_by_charge": {"+2": "It found no state more than 0.05 eV lower.", "+1": "It found no state more than 0.05 eV lower.", "0": "It found no state more than 0.05 eV lower.", "−1": "It found no state more than 0.05 eV lower.", "−2": "It found no state more than 0.05 eV lower."}}}, "HSE06": {"method": {"name": "HSE06 supercell at one k-point, with the atoms relaxed from where r²SCAN left them after a search in PBEsol, and from its own state with a further hole, and corrected for its size, with r²SCAN's changes of energy in a larger supercell of 140 atoms", "program": "Our DFT code, after the semilocal runs in VASP 6.6.1, with our own scripts for the search, the relaxations and the size correction", "known_error": "As it's run here, against 33 measured levels of 4d and 5d metals on a site (21 in Si or Ge), this method was 0.12 eV off on average, or 10% of the gap (32% at worst), and mostly too high, where guessing mid-gap is 26% off. Any that it didn't find in the gap (6) count as at its edge. That passed our mark. The tests of the method as it's run here weren't blind: the calculation, and our rules for which values count, were refined after results on those cases had been seen, though nothing was fitted to them."}, "values": {"host_band_gap_eV": 3.21, "stable_charges": [2, 1, 0, -1, -2], "transition_levels": [{"charges": "+2/+1", "above_valence_band_eV": 0.04, "below_conduction_band_eV": 3.17}, {"charges": "+1/0", "above_valence_band_eV": 0.52, "below_conduction_band_eV": 2.69}, {"charges": "0/-1", "above_valence_band_eV": 2.06, "below_conduction_band_eV": 1.15}, {"charges": "-1/-2", "above_valence_band_eV": 2.97, "below_conduction_band_eV": 0.25}], "capture_of_a_carrier": {"charge_before": -1, "captures": "hole", "zero_phonon_line_eV": 2.06, "relaxation_energy_eV": 0.54, "mean_phonon_energy_meV": 59, "huang_rhys_factor": 9.1, "classical_barrier_to_nonradiative_capture_eV": 1.09, "emission_peak_if_radiative_eV": 1.53, "emission_width_at_300_K_eV": 0.46}}}, "DD-RSH-CAM": {"method": {"name": "DD-RSH-CAM supercell at one k-point, with the atoms relaxed from where r²SCAN left them after a search in PBEsol, and from its own state with a further hole, and corrected for its size, with r²SCAN's changes of energy in a larger supercell of 140 atoms", "program": "Our DFT code, after the semilocal runs in VASP 6.6.1, with our own scripts for the search, the relaxations and the size correction", "known_error": "As it's run here, against 31 measured levels of 4d and 5d metals on a site (21 in Si or Ge), this method was 0.17 eV off on average, or 13% of the gap (32% at worst), and mostly too high, where guessing mid-gap is 25% off. Any that it didn't find in the gap (6) count as at its edge. That passed our mark. It gave no value for 2 more. The tests of the method as it's run here weren't blind: the calculation, and our rules for which values count, were refined after results on those cases had been seen, though nothing was fitted to them."}, "values": {"host_band_gap_eV": 3.63, "stable_charges": [2, 1, 0, -1, -2], "transition_levels": [{"charges": "+2/+1", "above_valence_band_eV": 0.25, "below_conduction_band_eV": 3.39}, {"charges": "+1/0", "above_valence_band_eV": 0.71, "below_conduction_band_eV": 2.93}, {"charges": "0/-1", "above_valence_band_eV": 2.39, "below_conduction_band_eV": 1.24}, {"charges": "-1/-2", "above_valence_band_eV": 3.42, "below_conduction_band_eV": 0.21}], "capture_of_a_carrier": {"charge_before": -1, "captures": "hole", "zero_phonon_line_eV": 2.39, "relaxation_energy_eV": 0.55, "mean_phonon_energy_meV": 59, "huang_rhys_factor": 9.3, "classical_barrier_to_nonradiative_capture_eV": 1.55, "emission_peak_if_radiative_eV": 1.84, "emission_width_at_300_K_eV": 0.47}}}}, "agreement": "The functionals r²SCAN, HSE06 and DD-RSH-CAM agree that this defect can turn positive (a donor level) or negative (an acceptor level), and that it is stable at a charge of +2, +1, 0, −1 and −2. A level counts here however deep it is, and needn't dope the crystal. Of the levels that can be compared, (+2/+1) differs most: r²SCAN, HSE06 and DD-RSH-CAM put it 11%, 1% and 7% of the way up their gaps, and differ by 10% of the gap. These results aren't independent: the hybrids start from r²SCAN's structures and spins, from each other's, or from their own with a further hole, and try no other charge, and r²SCAN takes HSE06's band edges.", "formation_energy_from_the_elements_in_mid_gap": {"about": "The guest comes from its element at 0 K, and any atom that it replaces returns to its own, so no compound limits their chemical potentials. The Fermi level is in the middle of HSE06's gap, and each method has its own lowest charge there. The elements have r²SCAN's structures and magnetic orders in each method, but for weak moments and moves worth under 0.05 eV, and any change that r²SCAN found in a larger supercell is added in each, unless the notes on HSE06 say otherwise. Unless it's noted otherwise, the r²SCAN and rev-vdW-DF2 values are VASP's, shifted by our DFT code's difference from it on single points in r²SCAN. The HSE06 value comes from the same code and supercells as its levels, with no dispersion forces. The rev-vdW-DF2 value comes from single points in VASP on r²SCAN's structures and spins, at each charge within 0.5 eV of the lowest in r²SCAN. HSE06's and rev-vdW-DF2's formation energies haven't been checked against measurements. HSE06's value rests on elemental Pd, and a hybrid is poorly suited to a metal with partly filled d bands.", "r²SCAN": {"program": "VASP, shifted towards our DFT code", "charge": 0, "energy_eV": 5.22}, "HSE06": {"program": "our DFT code", "charge": 0, "energy_eV": 5.21, "by_charge_with_fermi_level_at_valence_band_top_eV": {"+2": 4.65, "+1": 4.69, "0": 5.21, "−1": 7.28, "−2": 10.24}}, "rev-vdW-DF2": {"program": "VASP, shifted towards our DFT code", "charge": 0, "energy_eV": 5.21}, "agreement": {"on_the_sign": "they agree", "spread_eV": 0.01, "spread_as_percent_of_the_mean_size": 0}}, "explaining_quantities": {"about": "These are for the first supercell, and the charges that came out stable, except those whose energy is only an estimate. Each functional relaxes from the last one's structure, and stops once it's predicted to gain under 8 meV more (16 in r²SCAN, after its first step), so distances may be a few hundredths of an Å off its own minimum, or still the last one's. One k-point can split bonds that should be equal, by as much as 6% for a soft centre in a narrow gap, and so a splitting of that size doesn't show a real distortion. A guest's move off its site may be false too. Orbitals are Kohn–Sham ones at the supercell's one k-point, which misses the band edges, and count from that functional's own valence-band top with no correction for the cell's charge, so they aren't transition levels. The nearest atoms needn't all be bonded.", "host_band_edges_on_r²SCAN's_structure_with_the_mean_potentials_aligned": {"r²SCAN": {"valence_band_top_eV": 0.0, "conduction_band_bottom_eV": 2.33}, "HSE06": {"valence_band_top_eV": -0.56, "conduction_band_bottom_eV": 2.65}}, "host_static_permittivity_in_r²SCAN_principal_values": [9.6, 9.6, 10.6], "r²SCAN": {"moments_and_shares": "within VASP's atomic spheres", "nearest_atoms_of_the_replaced_atom_Å": {"N": [1.95, 1.95, 1.95, 1.95]}, "by_charge": {"+2": {"nearest_atoms_Å": {"N": [1.99, 2.0, 2.01, 2.03]}, "guest_off_its_site_Å": 0.05, "largest_move_of_a_host_atom_Å": 0.1, "the_cell's_moment_μB": 1, "moment_on_the_guest_μB": 0.43, "highest_filled_orbital": {"eV": -0.14, "percent_on_the_guest": 36}, "lowest_empty_orbital": {"eV": 0.35, "percent_on_the_guest": 41}}, "+1": {"nearest_atoms_Å": {"N": [2.03, 2.04, 2.05, 2.07]}, "guest_off_its_site_Å": 0.02, "largest_move_of_a_host_atom_Å": 0.12, "the_cell's_moment_μB": 2, "moment_on_the_guest_μB": 0.87, "highest_filled_orbital": {"eV": 0.21, "percent_on_the_guest": 36}, "lowest_empty_orbital": {"eV": 0.56, "percent_on_the_guest": 40}}, "0": {"nearest_atoms_Å": {"N": [2.09, 2.1, 2.1, 2.1]}, "guest_off_its_site_Å": 0.02, "largest_move_of_a_host_atom_Å": 0.16, "the_cell's_moment_μB": 3, "moment_on_the_guest_μB": 1.34, "highest_filled_orbital": {"eV": 0.52, "percent_on_the_guest": 37}, "lowest_empty_orbital": {"eV": 1.59, "percent_on_the_guest": 57}}, "-1": {"nearest_atoms_Å": {"N": [2.14, 2.15, 2.15, 2.16]}, "guest_off_its_site_Å": 0.2, "largest_move_of_a_host_atom_Å": 0.38, "the_cell's_moment_μB": 2, "moment_on_the_guest_μB": 1.04, "highest_filled_orbital": {"eV": 1.46, "percent_on_the_guest": 59}, "lowest_empty_orbital": {"eV": 2.11, "percent_on_the_guest": 63}}, "-2": {"nearest_atoms_Å": {"N": [2.12, 2.14, 2.2, 2.44]}, "guest_off_its_site_Å": 0.43, "largest_move_of_a_host_atom_Å": 0.5, "the_cell's_moment_μB": 1, "moment_on_the_guest_μB": 0.59, "highest_filled_orbital": {"eV": 1.96, "percent_on_the_guest": 62}, "lowest_empty_orbital": {"eV": 2.7, "percent_on_the_guest": 65}}}}, "HSE06": {"moments_and_shares": "Hirshfeld's and Voronoi's, in our DFT code", "nearest_atoms_of_the_replaced_atom_Å": {"N": [1.95, 1.95, 1.95, 1.95]}, "by_charge": {"+2": {"nearest_atoms_Å": {"N": [1.96, 1.97, 1.99, 2.01]}, "guest_off_its_site_Å": 0.06, "largest_move_of_a_host_atom_Å": 0.09, "the_cell's_moment_μB": 1, "moment_on_the_guest_μB": 0.38, "highest_filled_orbital": {"eV": -0.3, "percent_on_the_guest": 9}, "lowest_empty_orbital": {"eV": 1.07, "percent_on_the_guest": 33}}, "+1": {"nearest_atoms_Å": {"N": [1.96, 2.02, 2.04, 2.09]}, "guest_off_its_site_Å": 0.02, "largest_move_of_a_host_atom_Å": 0.11, "the_cell's_moment_μB": 2, "moment_on_the_guest_μB": 0.85, "highest_filled_orbital": {"eV": 0.03, "percent_on_the_guest": 21}, "lowest_empty_orbital": {"eV": 1.43, "percent_on_the_guest": 36}}, "0": {"nearest_atoms_Å": {"N": [2.08, 2.08, 2.08, 2.09]}, "guest_off_its_site_Å": 0.01, "largest_move_of_a_host_atom_Å": 0.14, "the_cell's_moment_μB": 3, "moment_on_the_guest_μB": 1.42, "highest_filled_orbital": {"eV": 0.32, "percent_on_the_guest": 25}, "lowest_empty_orbital": {"eV": 2.49, "percent_on_the_guest": 46}}, "-1": {"nearest_atoms_Å": {"N": [2.13, 2.13, 2.14, 2.16]}, "guest_off_its_site_Å": 0.15, "largest_move_of_a_host_atom_Å": 0.35, "the_cell's_moment_μB": 2, "moment_on_the_guest_μB": 1.14, "highest_filled_orbital": {"eV": 1.25, "percent_on_the_guest": 41}, "lowest_empty_orbital": {"eV": 3.1, "percent_on_the_guest": 53}}, "-2": {"nearest_atoms_Å": {"N": [2.13, 2.13, 2.18, 2.44]}, "guest_off_its_site_Å": 0.38, "largest_move_of_a_host_atom_Å": 0.46, "the_cell's_moment_μB": 1, "moment_on_the_guest_μB": 0.65, "highest_filled_orbital": {"eV": 1.83, "percent_on_the_guest": 47}, "lowest_empty_orbital": {"eV": 3.89, "percent_on_the_guest": 57}}}}, "DD-RSH-CAM": {"moments_and_shares": "Hirshfeld's and Voronoi's, in our DFT code", "nearest_atoms_of_the_replaced_atom_Å": {"N": [1.95, 1.95, 1.95, 1.95]}, "by_charge": {"+2": {"nearest_atoms_Å": {"N": [1.96, 1.97, 1.99, 2.01]}, "guest_off_its_site_Å": 0.06, "largest_move_of_a_host_atom_Å": 0.1, "the_cell's_moment_μB": 1, "moment_on_the_guest_μB": 0.37, "highest_filled_orbital": {"eV": -0.33, "percent_on_the_guest": 0}, "lowest_empty_orbital": {"eV": 1.69, "percent_on_the_guest": 34}}, "+1": {"nearest_atoms_Å": {"N": [1.94, 2.03, 2.05, 2.1]}, "guest_off_its_site_Å": 0.03, "largest_move_of_a_host_atom_Å": 0.12, "the_cell's_moment_μB": 2, "moment_on_the_guest_μB": 0.87, "highest_filled_orbital": {"eV": -0.1, "percent_on_the_guest": 13}, "lowest_empty_orbital": {"eV": 2.07, "percent_on_the_guest": 35}}, "0": {"nearest_atoms_Å": {"N": [2.08, 2.08, 2.08, 2.09]}, "guest_off_its_site_Å": 0.01, "largest_move_of_a_host_atom_Å": 0.14, "the_cell's_moment_μB": 3, "moment_on_the_guest_μB": 1.48, "highest_filled_orbital": {"eV": 0.14, "percent_on_the_guest": 18}, "lowest_empty_orbital": {"eV": 3.29, "percent_on_the_guest": 46}}, "-1": {"nearest_atoms_Å": {"N": [2.12, 2.13, 2.13, 2.17]}, "guest_off_its_site_Å": 0.14, "largest_move_of_a_host_atom_Å": 0.35, "the_cell's_moment_μB": 2, "moment_on_the_guest_μB": 1.23, "highest_filled_orbital": {"eV": 1.13, "percent_on_the_guest": 35}, "lowest_empty_orbital": {"eV": 4.0, "percent_on_the_guest": 55}}, "-2": {"nearest_atoms_Å": {"N": [2.15, 2.17, 2.18, 2.44]}, "guest_off_its_site_Å": 0.33, "largest_move_of_a_host_atom_Å": 0.46, "the_cell's_moment_μB": 1, "moment_on_the_guest_μB": 0.73, "highest_filled_orbital": {"eV": 1.83, "percent_on_the_guest": 45}, "lowest_empty_orbital": {"eV": 4.89, "percent_on_the_guest": 1}}}}}, "structure": {"host": {"relaxed_in": "r²SCAN", "relaxed_by": "our DFT code", "cell": {"a": 3.184, "c": 5.184}, "sites": [["Ga", "2b", "1/3", "2/3", 0], ["N", "2b", "1/3", "2/3", 0.3768]], "starting_structure": "a calculated one from the Materials Project"}, "defect_in_r²SCAN": {"supercell_vectors_Å": [[9.552, 0.0, 0.0], [4.776, 8.272, 0.0], [0.0, 0.0, 10.369]], "the_16_nearest_atoms_from_the_guest_by_charge_Å": {"+2": [["N", -1.63, -0.97, -0.61], ["N", 0.0, 0.02, 2.0], ["N", -0.02, 1.92, -0.59], ["N", 1.65, -1.0, -0.62], ["N", 0.0, -0.01, -3.17], ["Ga", -0.01, 1.84, -2.59], ["Ga", 1.6, -0.95, -2.61], ["Ga", -1.6, -0.94, -2.62], ["Ga", -3.22, 0.03, 0.07], ["Ga", 3.22, 0.01, 0.07], ["Ga", 1.64, 2.78, 0.07], ["Ga", -1.58, -2.82, 0.07], ["Ga", -1.65, 2.79, 0.07], ["Ga", 1.63, -0.95, 2.64], ["Ga", 1.6, -2.83, 0.07], ["Ga", -1.64, -0.95, 2.65]], "+1": [["N", -1.65, -0.95, -0.71], ["N", 1.67, -0.99, -0.64], ["N", -0.03, 1.94, -0.65], ["N", 0.06, 0.03, 2.07], ["Ga", -3.19, 0.03, 0.02], ["Ga", -1.58, -0.91, 2.62], ["Ga", -1.57, -2.78, 0.02], ["Ga", 1.6, -0.93, -2.61], ["Ga", 0.0, 1.85, -2.62], ["Ga", 1.62, 2.78, 0.03], ["Ga", 3.22, 0.02, 0.03], ["N", 0.01, 0.0, -3.22], ["Ga", -1.62, 2.8, 0.03], ["Ga", 1.61, -2.81, 0.03], ["Ga", -1.6, -0.92, -2.66], ["Ga", 0.02, 1.89, 2.63]], "0": [["N", -1.71, -0.99, -0.7], ["N", 1.72, -0.98, -0.7], ["N", 0.01, 0.0, 2.1], ["N", 0.01, 1.98, -0.7], ["Ga", -3.19, 0.01, 0.0], ["Ga", -1.59, -2.77, -0.01], ["Ga", -1.6, -0.93, 2.61], ["Ga", -1.59, 2.78, -0.01], ["Ga", 0.01, 1.86, 2.6], ["Ga", 1.61, -2.77, -0.01], ["Ga", 1.62, -0.93, 2.6], ["Ga", 1.62, 2.77, -0.01], ["Ga", 3.21, 0.02, -0.01], ["Ga", -1.6, -0.92, -2.63], ["Ga", 0.01, 1.85, -2.63], ["Ga", 1.61, -0.92, -2.63]], "-1": [["N", -0.04, 0.08, 2.14], ["N", 1.69, -0.95, -0.94], ["N", -1.71, -0.94, -0.92], ["N", -0.02, 1.97, -0.88], ["Ga", 1.57, -0.87, 2.44], ["Ga", -1.64, -0.88, 2.45], ["Ga", -0.03, 1.93, 2.46], ["Ga", 1.57, -2.71, -0.21], ["Ga", 3.15, 0.04, -0.21], ["Ga", -1.61, -2.7, -0.2], ["Ga", -3.19, 0.04, -0.2], ["Ga", 1.56, 2.79, -0.19], ["Ga", -1.6, 2.79, -0.19], ["Ga", 1.57, -0.88, -2.83], ["Ga", -0.03, 1.87, -2.79], ["Ga", -1.62, -0.88, -2.82]], "-2": [["N", 0.06, 0.28, 2.1], ["N", -1.66, -0.76, -1.12], ["N", 1.75, -0.75, -1.1], ["N", 0.04, 2.2, -1.05], ["Ga", -1.55, -0.69, 2.25], ["Ga", 1.65, -0.7, 2.27], ["Ga", -1.52, -2.49, -0.36], ["Ga", 1.61, -2.48, -0.35], ["Ga", 0.05, 2.13, 2.29], ["Ga", -3.11, 0.23, -0.38], ["Ga", 3.19, 0.23, -0.37], ["Ga", -1.52, 2.98, -0.37], ["N", -1.56, -2.53, 1.61], ["Ga", 1.6, 2.98, -0.37], ["N", 1.64, -2.53, 1.62], ["Ga", -1.54, -0.68, -3.0]]}}}, "notes": {"on all the methods": ["Charges from +3 to −3 were calculated, in a supercell of 72 atoms whose images lie 9.6 Å apart. There, at one mean-value k-point, away from Γ, VASP relaxed 68 defect structures with PBEsol, and then, with r²SCAN, the best at each charge that the defect held. A relaxation stops, often at its first step in the second functional, once it is predicted to gain under 4 meV more in the first or 8 meV in the second (16 after its first step), and that gain is counted. One that runs out of steps may have up to 50 meV left. The size correction (after Kumagai and Oba) uses a static permittivity of 9.6 to 10.6 by axis. Of the structures in PBEsol, 32 began from random distortions, at charges of +3, +2, +1, 0, −1 and −2. Where PBEsol left other forms near the best there, the lowest few were relaxed in r²SCAN too. Last, four in PBEsol began from the best structure of a nearby charge. That stage found no clearly lower state that is counted.", "Only the nearest neighbours are listed, so longer bonds may be left out.", "Every value leaves out spin–orbit coupling, which in r²SCAN hardly changes the host's gap.", "The host was relaxed with its symmetry kept. On a coarser k-mesh that both codes took, VASP's gap with the supercell's PAW files differs from our DFT code's in HSE06 by −0.009 eV (−0.3%), and in DD-RSH-CAM by −0.003 eV (−0.1%).", "DD-RSH-CAM's share of exact exchange comes from the electronic permittivity in r²SCAN, and wasn't made self-consistent. Fitted to the screening in the random-phase approximation on r²SCAN's bands, its inverse range is 1.44 Å⁻¹.", "The search can still miss a lower structure. In 91 settled defects of a random sample, twelve further random starting structures at each charge that they held lowered the least energy at some Fermi level by over 0.1 eV in 11, in r²SCAN's first supercell. The median of those falls was 0.4 eV (17% of the gap), and the largest 1.9 eV. Counting unstable charges too, 27 of 424 states fell by over 0.1 eV. This record's values include no such further random structures.", "To scale any error here, 0.1 eV is 3.1% of this crystal's gap in HSE06. The tests and other runs of ours that the methods' notes cite mostly used earlier builds of the programs."], "on r²SCAN": ["Aligned by the mean electrostatic potential, HSE06's valence-band top lies 0.56 eV below r²SCAN's, and its conduction-band bottom 0.32 eV above r²SCAN's, whose gap is 2.33 eV with the supercell's settings. Unless it is said below, a deep level stays put while those edges move, so its depth changes by that edge's shift.", "With r²SCAN, VASP also relaxed the states that are stable or nearly so in a larger supercell, of 140 atoms whose images lie 12.2 Å apart, and corrected them likewise. That changed their energies by −0.05 eV at +3, +0.11 eV at +2, +0.16 eV at +1, +0.07 eV at 0, +0.03 eV at −1 and −0.06 eV at −2. The results include those changes, while the structures and the relaxation that follows a capture are the first cell's. Any other charge takes the change of the nearest one that was repeated. Counting from the valence-band top, the first cell alone gave (+2/+1) at 0.31 eV; (+1/0) at 0.89 eV; (0/−1) at 2.31 eV; (−1/−2) at 3.17 eV.", "At a charge of −1, with two unpaired electrons and 61% of the atoms' spin on one Pd, it has 4 N at 2.15 Å, where Ga had 4 N at 1.95 Å. At a charge of −2, with one unpaired electron and 66% of the atoms' spin on one Pd, it has 4 N at 2.12 to 2.44 Å, where Ga had 4 N at 1.95 Å, and lies 0.4 Å off the site. At a charge of 0, with three unpaired electrons and 52% of the atoms' spin on one Pd, it has 4 N at 2.10 Å, where Ga had 4 N at 1.95 Å. At a charge of +1, with two unpaired electrons and 50% of the atoms' spin on one Pd, it has 4 N at 2.03 to 2.07 Å, where Ga had 4 N at 1.95 Å. At a charge of +2, with one unpaired electron and 64% of the atoms' spin on one Pd and one N, it has 4 N at 1.99 to 2.03 Å, where Ga had 4 N at 1.95 Å.", "At a charge of −1 the defect can capture a hole from the valence-band top, which frees 2.28 eV. The atoms then move, by 2.4 amu^½ Å in mass-weighted distance, and give 0.51 eV to phonons, so the emission peaks at 1.76 eV. Of that relaxation, 0.16 eV is the correction for the cell's size, mostly for the ions' polarisation beyond it. The motion and its forces are only those within the cell. By the forces that set off that motion, the phonons' mean energy is 54 meV, and so the Huang–Rhys factor is 9.5. That makes the band 0.39 eV wide at half its height in the cold, and 0.44 eV at 300 K. The two states' parabolas cross 1.5 eV up, which is the classical barrier to capture without light. Any error in HSE06's gap passes into these energies. Stiff modes rule the phonons' mean energy, so the Huang–Rhys factor is a lower bound. This isn't the light of a transition within Pd's own d or f shells, which wasn't calculated. In our tests of an earlier version of this method in GaN, emission peaks were 0.15 to 0.9 eV too low, or 4 to 26% of its gap.", "Where Pd has a partly filled d or f shell, its levels are less sure, since r²SCAN misplaces such a shell. That near the conduction-band bottom, and at so high a charge, (−1/−2) may not lie in the gap at all, given the error of the correction for the cell's size.", "N₂ is taken as no richer than at 1000 K and 1 bar, and all else is at 0 K.", "At a charge of +3 and −3, where it isn't stable, the last carriers may be the band's own, which only so small a cell holds near the defect. The size correction reaches 1.8 eV in the first supercell, so the energy at a charge of +3 and −3 is less sure. The level (+2/+1) lies inside r²SCAN's own valence band, and would leave the gap if it moved with that edge to HSE06's. The level (−1/−2) lies inside r²SCAN's own conduction band, and would leave the gap if it moved with that edge to HSE06's. HSE06 often makes so wide a gap too narrow, by a few tenths of an eV or, in the widest, by over 2 eV, so levels may lie further from one edge or both than is given, and one just inside the true gap may be missed. The edges' error also passes into the formation energies of charged states, and of those with a shallow or localised carrier.", "The chemical potentials rest on energies at 0 K in r²SCAN, by our DFT code, of the elements, the host and any competing phases, each relaxed within its symmetry and searched for lower magnetic states in small cells. Those phases were picked from lists of known and predicted crystals by earlier calculations and learned potentials' estimates, so one may have been missed. Unmeasured cells that seem to be only the host with a little of the guest weren't counted."], "on HSE06": ["Our DFT code then relaxed the perfect cell and eight of the defect's structures in HSE06, on the same lattice. The perfect cell's atoms hardly moved. The valence-band top and the gap of 3.21 eV are HSE06's by our DFT code for the crystal's own cell, whose atoms were relaxed likewise, but on a k-mesh and with its symmetry kept. That hardly changed the gap.", "At each structure's end our DFT code searched for a lower electronic state, with the net spin free. The atoms were held in that search, so it can miss a state that is lower only once they have moved. For the states that count it found none more than 0.03 eV lower.", "At a charge of +1 the defect was also relaxed from this hybrid's state at a charge of 0, with a further hole put on another N nearby, which gave no clearly lower state with that hole trapped.", "With r²SCAN, VASP also relaxed the states that are stable or nearly so in a larger supercell, of 140 atoms whose images lie 12.2 Å apart, and corrected them likewise. That changed their energies by −0.05 eV at +3, +0.11 eV at +2, +0.16 eV at +1, +0.07 eV at 0, +0.03 eV at −1 and −0.06 eV at −2. HSE06 wasn't run in that cell, and its energies at those charges are given the same changes. Any other charge takes the change of the nearest one that was repeated.", "As the Fermi level rises through the gap, the defect's charge goes from +2 to +1, then 0, then −1, then −2. (+2/+1) lies 0.04 eV above the valence-band top and 3.17 eV below the conduction-band bottom. (+1/0) lies 0.52 eV above the valence-band top and 2.69 eV below the conduction-band bottom. (0/−1) lies 2.06 eV above the valence-band top and 1.15 eV below the conduction-band bottom. (−1/−2) lies 2.97 eV above the valence-band top and 0.25 eV below the conduction-band bottom.", "Counting from the valence-band top, the study from r²SCAN's energies, in the same gap, has (+2/+1) at 0.36 eV; (+1/0) at 0.80 eV; (0/−1) at 2.28 eV; (−1/−2) at 3.08 eV.", "At a charge of −1, with two unpaired electrons and 57% of the atoms' spin on one Pd, it has 4 N at 2.13 to 2.16 Å, where Ga had 4 N at 1.95 Å. At a charge of 0, with three unpaired electrons and 47% of the atoms' spin on one Pd, it has 4 N at 2.08 Å, where Ga had 4 N at 1.95 Å. At a charge of −2, with one unpaired electron and 65% of the atoms' spin on one Pd, it has 4 N at 2.13 to 2.44 Å, where Ga had 4 N at 1.95 Å, and lies 0.4 Å off the site. At a charge of +1, with two unpaired electrons and 42% of the atoms' spin on one Pd, it has 4 N at 1.96 to 2.09 Å, where Ga had 4 N at 1.95 Å. At a charge of +2, with one unpaired electron and 78% of the atoms' spin on one Pd and two N, it has 4 N at 1.96 to 2.01 Å, where Ga had 4 N at 1.95 Å.", "The defect's own relaxation in HSE06 gained 0.07 eV at +3, 0.03 eV at +2, 0.04 eV at +1, 0.01 eV at 0, 0.02 eV at −1, 0.03 eV at −2 and 0.02 eV at −3.", "At a charge of −1 the defect can capture a hole from the valence-band top, which frees 2.06 eV. The atoms then move, by 2.1 amu^½ Å in mass-weighted distance, and give 0.54 eV to phonons, so the emission peaks at 1.53 eV. Of that relaxation, 0.16 eV is the correction for the cell's size, mostly for the ions' polarisation beyond it. The motion and its forces are only those within the cell. By the forces that set off that motion, the phonons' mean energy is 59 meV, and so the Huang–Rhys factor is 9.1. That makes the band 0.42 eV wide at half its height in the cold, and 0.46 eV at 300 K. The two states' parabolas cross 1.1 eV up, which is the classical barrier to capture without light. Any error in HSE06's gap passes into these energies. Stiff modes rule the phonons' mean energy, so the Huang–Rhys factor is a lower bound. This isn't the light of a transition within Pd's own d or f shells, which wasn't calculated. This hybrid's light, as it's calculated here, wasn't checked against measurement.", "Where Pd has a partly filled d or f shell, its levels are less sure, since its starting structures and spins come from semilocal functionals, and a hybrid too can misplace such a shell. That near the valence-band top, and at so high a charge, (+2/+1) may not lie in the gap at all, given the error of the correction for the cell's size. That near the conduction-band bottom, and at so high a charge, (−1/−2) may not lie in the gap at all, given the error of the correction for the cell's size.", "HSE06 often makes so wide a gap too narrow, by a few tenths of an eV or, in the widest, by over 2 eV, so levels may lie further from one edge or both than is given, and one just inside the true gap may be missed.", "The search can miss holes that are trapped on separate anions, and the hybrid was given a further start for them only where its notes say so, on one choice of atoms. So a state with several holes may lie lower than any here, by some tenths of an eV or more, which would move or add levels on the valence band's side.", "A further hole began with its spin parallel to the others. "], "on DD-RSH-CAM": ["Our DFT code then relaxed the perfect cell and eight of the defect's structures in DD-RSH-CAM, on the same lattice. The perfect cell's atoms hardly moved. The valence-band top and the gap of 3.63 eV are DD-RSH-CAM's by our DFT code for the crystal's own cell, whose atoms were relaxed likewise, but on a k-mesh and with its symmetry kept. That hardly changed the gap. DD-RSH-CAM's share of exact exchange falls from 100% at short range to 18% at long range, which is the inverse of the crystal's electronic permittivity, and is half way between at 0.3 Å.", "At each structure's end our DFT code searched for a lower electronic state, with the net spin free. The atoms were held in that search, so it can miss a state that is lower only once they have moved. For the states that count it found none more than 0.03 eV lower.", "At a charge of +1 the defect was also relaxed from this hybrid's state at a charge of 0, with a further hole put on another N nearby, which gave no clearly lower state with that hole trapped.", "With r²SCAN, VASP also relaxed the states that are stable or nearly so in a larger supercell, of 140 atoms whose images lie 12.2 Å apart, and corrected them likewise. That changed their energies by −0.05 eV at +3, +0.11 eV at +2, +0.16 eV at +1, +0.07 eV at 0, +0.03 eV at −1 and −0.06 eV at −2. DD-RSH-CAM wasn't run in that cell, and its energies at those charges are given the same changes. Any other charge takes the change of the nearest one that was repeated.", "As the Fermi level rises through the gap, the defect's charge goes from +2 to +1, then 0, then −1, then −2. (+2/+1) lies 0.25 eV above the valence-band top and 3.39 eV below the conduction-band bottom. (+1/0) lies 0.71 eV above the valence-band top and 2.93 eV below the conduction-band bottom. (0/−1) lies 2.39 eV above the valence-band top and 1.24 eV below the conduction-band bottom. (−1/−2) lies 3.42 eV above the valence-band top and 0.21 eV below the conduction-band bottom.", "Counting from the valence-band top, the study from r²SCAN's energies, in HSE06's gap of 3.2 eV, has (+2/+1) at 0.36 eV; (+1/0) at 0.80 eV; (0/−1) at 2.28 eV; (−1/−2) at 3.08 eV. That puts (+2/+1) 2.85 eV, (+1/0) 2.42 eV, (0/−1) 0.93 eV and (−1/−2) 0.14 eV below HSE06's conduction-band bottom.", "At a charge of −1, with two unpaired electrons and 61% of the atoms' spin on one Pd, it has 4 N at 2.12 to 2.17 Å, where Ga had 4 N at 1.95 Å. At a charge of 0, with three unpaired electrons and 48% of the atoms' spin on one Pd, it has 4 N at 2.08 Å, where Ga had 4 N at 1.95 Å. At a charge of −2, with one unpaired electron and 71% of the atoms' spin on one Pd, it has 4 N at 2.15 to 2.44 Å, where Ga had 4 N at 1.95 Å, and lies 0.3 Å off the site. At a charge of +1, with two unpaired electrons and 43% of the atoms' spin on one Pd, it has 4 N at 1.94 to 2.10 Å, where Ga had 4 N at 1.95 Å. At a charge of +2, with one unpaired electron and 82% of the atoms' spin on one Pd and two N, it has 4 N at 1.96 to 2.01 Å, where Ga had 4 N at 1.95 Å.", "The defect's own relaxation in DD-RSH-CAM gained 0.10 eV at +3, 0.05 eV at +2, 0.08 eV at +1, 0.01 eV at 0, 0.03 eV at −1, 0.05 eV at −2 and 0.03 eV at −3.", "At a charge of −1 the defect can capture a hole from the valence-band top, which frees 2.39 eV. The atoms then move, by 2.0 amu^½ Å in mass-weighted distance, and give 0.55 eV to phonons, so the emission peaks at 1.84 eV. Of that relaxation, 0.16 eV is the correction for the cell's size, mostly for the ions' polarisation beyond it. The motion and its forces are only those within the cell. By the forces that set off that motion, the phonons' mean energy is 59 meV, and so the Huang–Rhys factor is 9.3. That makes the band 0.42 eV wide at half its height in the cold, and 0.47 eV at 300 K. The two states' parabolas cross 1.6 eV up, which is the classical barrier to capture without light. Any error in DD-RSH-CAM's gap passes into these energies. Stiff modes rule the phonons' mean energy, so the Huang–Rhys factor is a lower bound. This isn't the light of a transition within Pd's own d or f shells, which wasn't calculated. This hybrid's light, as it's calculated here, wasn't checked against measurement.", "Where Pd has a partly filled d or f shell, its levels are less sure, since its starting structures and spins come from semilocal functionals, and a hybrid too can misplace such a shell. That near the valence-band top, and at so high a charge, (+2/+1) may not lie in the gap at all, given the error of the correction for the cell's size. That near the conduction-band bottom, and at so high a charge, (−1/−2) may not lie in the gap at all, given the error of the correction for the cell's size.", "The search can miss holes that are trapped on separate anions, and the hybrid was given a further start for them only where its notes say so, on one choice of atoms. So a state with several holes may lie lower than any here, by some tenths of an eV or more, which would move or add levels on the valence band's side.", "A further hole began with its spin parallel to the others. "]}, "run_times": ["HSE06 single point, with a search for lower states, in our DFT code (72 atoms): 183 s on 8 vCPUs (AMD EPYC).", "HSE06 relaxation, with a search for lower states, in our DFT code, 2 runs (72 atoms): 93 to 6,327 s each on 8 vCPUs (AMD EPYC, Intel Xeon).", "HSE06 band edges of the host in our DFT code (4 atoms): 6 s on 16 vCPUs (AMD EPYC).", "HSE06 relaxation of the host's own cell in our DFT code (4 atoms): 14 s on 8 vCPUs (Intel Xeon).", "HSE06 band edges of the host in our DFT code (4 atoms): 13 s on 8 vCPUs (AMD EPYC).", "HSE06 relaxation, with a search for lower states, in our DFT code, 7 runs (72 atoms): 15 to 34 s each on one H200.", "DD-RSH-CAM single point, with a search for lower states, in our DFT code (72 atoms): 326 s on 8 vCPUs (AMD EPYC).", "DD-RSH-CAM relaxation, with a search for lower states, in our DFT code, 2 runs (72 atoms): 157 to 12,330 s each on 8 vCPUs (AMD EPYC, Intel Xeon).", "DD-RSH-CAM band edges of the host in our DFT code (4 atoms): 7 s on 16 vCPUs (AMD EPYC).", "DD-RSH-CAM relaxation of the host's own cell in our DFT code (4 atoms): 15 s on 8 vCPUs (AMD EPYC).", "DD-RSH-CAM band edges of the host in our DFT code (4 atoms): 21 s on 8 vCPUs (Intel Xeon).", "DD-RSH-CAM relaxation, with a search for lower states, in our DFT code, 7 runs (72 atoms): 25 to 55 s each on one H200.", "HSE06 single point, with a search for lower states, in our DFT code (72 atoms): 14 s on one H200.", "DD-RSH-CAM single point, with a search for lower states, in our DFT code (72 atoms): 23 s on one H200.", "HSE06 single point of a reference in our DFT code, 2 runs (1 to 4 atoms): 34 to 38 s each on 8 vCPUs (AMD EPYC, Intel Xeon).", "r²SCAN single point, with a search for lower states, in our DFT code, 6 runs (72 atoms): 39 to 265 s each on 8 vCPUs (AMD EPYC, Intel Xeon).", "r²SCAN single point of a reference in our DFT code, 2 runs (1 to 4 atoms): 3 to 4 s each on 8 vCPUs (AMD EPYC)."]}